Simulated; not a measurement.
{"formula": "Hf", "space_group": "P6/mmm", "property": "Raman spectrum", "method": {"name": "harmonic modes at Γ, from force constants by perturbation theory in r²SCAN", "program": "The DFT code, with our own scripts for the modes and their symmetries", "known_error": "In our tests on 8 metals, half of 23 measured Raman lines were met within 2.1%, but three were 13 to 15% off."}, "notes": ["The lines' areas aren't calculated.", "The k-points can move a metal's low modes far: in our tests a denser mesh raised one by half in one metal, and made a large imaginary one real in another.", "The values leave out spin–orbit coupling."], "caution": "Some of these results are doubtful; see the notes after them.", "values": {"lines_allowed_by_symmetry": 1, "strongest_line_cm-1": 117, "strongest_line_percent_of_area": null, "strongest_line_efficiency_1e-9_per_cm_per_sr": null, "total_efficiency_1e-9_per_cm_per_sr": null, "lines": [{"frequency_cm-1": 117, "symmetry": "E2g"}], "optical_modes_by_where_symmetry_allows_them": {"Raman": "E2g", "infrared": "A2u + E1u", "neither Raman nor infrared": "B1g"}}, "structure": {"cell": {"a": 4.974, "c": 3.089}, "sites": [["Hf", "1a", 0, 0, 0], ["Hf", "2d", "1/3", "2/3", 0.5]], "relaxed_in": "r²SCAN", "starting_structure": "a calculated one from the Open Quantum Materials Database"}, "ground_state": {"method": "r²SCAN", "program": "dft", "energy_above_hull_meV_per_atom": 34, "magnetic_order": "none"}, "notes_on_the_results": {"notes": ["In r²SCAN the crystal has no gap, so any laser would be in resonance.", "A separate calculation of its harmonic spectrum, by frozen waves, found no imaginary mode at its own wavevectors.", "The remaining notes are on the crystal's structure and ground state.", "Another structure of this formula, a measured one (COD 1539076) in space group P6_3/mmc, lies 34 meV per atom below the crystal."]}, "run_times": {"this_property": ["r²SCAN DFPT Γ-point phonons with their ground state (3 atoms, 3,549 k-points): 3.6 min on 16 vCPUs (AMD EPYC)."]}}